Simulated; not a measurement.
{"formula": "Ni3IrSb8", "space_group": "P2/m", "property": "plasma frequency and Fermi velocity", "method": {"name": "r²SCAN", "program": "The DFT code and BoltzTraP2 26.3.1", "known_error": "In our tests on 28 metals, its plasma frequencies missed the measured ones by 13% in the median and were mostly too high, most of all in the magnets Fe and FeSn, at 1.7 and 2.6 times the measured."}, "notes": ["BoltzTraP2 interpolated the bands from 12636 irreducible k-points. The sums over the Fermi surface are at 300 K, without spin–orbit coupling. The plasma frequency is Drude's, unscreened. All electrons are taken to have one mean free path λ, which isn't calculated. Correlations that make electrons heavier are left out."], "structure": {"cell": {"a": 5.267, "b": 3.866, "c": 12.719, "beta": 90.06}, "sites": [["Ni", "1a", 0, 0, 0], ["Ni", "2n", 0.4993, 0.5, 0.2465], ["Ir", "1c", 0, 0, 0.5], ["Sb", "2m", 0.2177, 0, 0.8211], ["Sb", "2m", 0.22, 0, 0.3148], ["Sb", "2n", 0.2821, 0.5, 0.0682], ["Sb", "2n", 0.2931, 0.5, 0.5724]], "relaxed_in": "r²SCAN", "starting_structure": "a calculated one, made by putting other elements into a structure from the Materials Project or the Crystallography Open Database and relaxing it with the learned potential PET-OMat"}, "values": {"plasma_frequency_eV": 3.62, "rms_fermi_velocity_1e5_m_per_s": 5.62, "resistivity_times_mean_free_path_1e-16_ohm_m2": 22.9, "lowest_plasma_frequency_eV": 2.81, "highest_plasma_frequency_eV": 4.43, "resistivity_times_mean_free_path_along_best_axis_1e-16_ohm_m2": 15.9, "resistivity_times_mean_free_path_along_worst_axis_1e-16_ohm_m2": 37.5}, "ground_state": {"method": "r²SCAN", "program": "dft", "energy_above_hull_meV_per_atom": 29, "magnetic_order": "none"}, "notes_on_the_results": {"notes": ["The plasma frequency is 4.43 eV along b, 3.44 at 10° from a and 2.81 at 10° from the normal to the ab plane, with a root mean square of 3.62. On their own k-mesh, these sums have 0.34 states per eV and atom at the Fermi level.", "The resistivity times λ is 15.9 × 10⁻¹⁶ Ω m² along b, 24.0 at 10° from a and 37.5 at 10° from the normal to the ab plane, with a harmonic mean of 22.9."]}, "run_times": {"this_property": ["r²SCAN single point with band energies, 25 runs (12 atoms, 168 k-points): from 16 s (bands at 88 k-points) to 63 s (bands at 1,149 k-points) on 16 vCPUs (AMD EPYC), summing to 19 min.", "BoltzTraP2, band interpolation and Boltzmann transport, 4 runs (12 atoms, 11 bands): from 4 s (88 irreducible k-points) to 18 s (1,588 irreducible k-points) on 4 vCPUs (AMD EPYC), summing to 34 s.", "BoltzTraP2, band interpolation and Boltzmann transport, 2 runs (12 atoms, 11 bands): 48 s (4,393 irreducible k-points) and 15 min (12,636 irreducible k-points) on 32 vCPUs (AMD EPYC).", "Together these used 13 vCPU-hours."]}}